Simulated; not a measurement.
{"formula": "Pt3Zn8", "space_group": "C2/m", "property": "Bader charges", "method": {"name": "r²SCAN, with Bader's analysis of the density", "program": "our DFT code", "known_error": "In our tests on over 100 crystals, our DFT code's and VASP's mean charges of an element differed by 0.01 e in the median, and by about 0.3 e at most, in perchlorates, where our DFT code's match a calculation with all the electrons."}, "notes": ["Sites are numbered by element in the order of the structure's list, and are given only where an element's atoms differ by 0.05 e or more.", "A Bader charge is not an oxidation state: in a salt it's usually smaller, and in an alloy it also counts how the atoms share the space.", "Our own script averages the atoms' charges, and gives any maximum of the density on a bond between two like atoms of a non-metal or metalloid to those atoms.", "Electrons between the atoms, as in an electride, count as an atom's unless the density has a maximum there.", "The values leave out spin–orbit coupling."], "structure": {"cell": {"a": 8.779, "b": 3.748, "c": 9.576, "beta": 102.42}, "sites": [["Pt", "2a", 0, 0, 0], ["Pt", "4i", 0.1045, 0, 0.6448], ["Zn", "4i", 0.1762, 0, 0.2736], ["Zn", "4i", 0.2738, 0, 0.9101], ["Zn", "4i", 0.3708, 0, 0.545], ["Zn", "4i", 0.4535, 0, 0.1801]], "relaxed_in": "r²SCAN", "starting_structure": "a calculated one from the Alexandria database"}, "values": {"mean_charges_e": {"Pt": -1.06, "Zn": 0.4}, "charges_of_unlike_sites_e": {"Pt1": -1.11, "Pt2": -1.04, "Zn1": 0.37, "Zn2": 0.35, "Zn3": 0.43, "Zn4": 0.44}, "mean_basin_volumes_Å3": {"Pt": 20.1, "Zn": 11.7}}, "ground_state": {"method": "r²SCAN", "program": "our DFT code", "energy_above_hull_meV_per_atom": 3, "magnetic_order": "none"}, "run_times": {"this_property": ["Our DFT code, r²SCAN single point with Bader charges (11 atoms, 588 k-points): 19 s on 16 vCPUs (AMD EPYC)."]}}